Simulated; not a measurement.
{"formula": "InAlO3", "space_group": "P6_3/mmc", "property": "infrared spectrum", "method": {"name": "r²SCAN, from the harmonic vibrations at Γ and the Born charges", "program": "dft", "known_error": "In our tests of r²SCAN on 200 measured infrared and Raman lines of 41 crystals, half of the frequencies were within 1.6% and nine in ten within 7%, soft ones worst, but no intensity was compared with a measurement."}, "notes": ["By symmetry, the optical modes are A1g + E1g + 3E2g, seen in Raman spectra alone; 3A2u + 3E1u, seen in infrared spectra alone; and 3B1g + 2B2u + 2E2u, seen in neither.", "Only a few kinds of bond are examined in naming a mode's motion, so it may also stretch others.", "The lines are at their harmonic, transverse frequencies. Stability away from Γ wasn't calculated. Intensities are areas, averaged over directions and for a mole of the formula as it's written. A relative one has the largest as 100, and is null where symmetry forbids the line. Brackets give the direction of the field that is absorbed. Only the main shares of the kinetic energy are given.", "The remaining notes are on the crystal's structure and ground state.", "The gap in r²SCAN is typically 20 to 30% too narrow, by our tests."], "values": {"infrared_active_lines": 6, "strongest_line_cm-1": 418, "its_intensity_km_per_mol": 1463, "total_intensity_km_per_mol": 3576, "highest_polar_longitudinal_frequency_cm-1": 780, "lines": [{"frequency_cm-1": 96, "symmetry": "E2u", "relative_intensity": null, "raman_active": false, "kinetic_energy": "In 88%"}, {"frequency_cm-1": 164, "symmetry": "B2u", "relative_intensity": null, "raman_active": false, "kinetic_energy": "In 92%"}, {"frequency_cm-1": 166, "symmetry": "E2g", "relative_intensity": null, "raman_active": true, "kinetic_energy": "Al 62%, O 38%"}, {"frequency_cm-1": 193, "symmetry": "E1u (⊥ c)", "relative_intensity": 2, "raman_active": false, "kinetic_energy": "Al 48%, In 30%, O 22%"}, {"frequency_cm-1": 251, "symmetry": "A2u (∥ c)", "relative_intensity": 22, "raman_active": false, "kinetic_energy": "O 59%, In 33%"}, {"frequency_cm-1": 255, "symmetry": "B1g", "relative_intensity": null, "raman_active": false, "kinetic_energy": "O 55%, Al 45%"}, {"frequency_cm-1": 397, "symmetry": "E1g", "relative_intensity": null, "raman_active": true, "kinetic_energy": "O 100%"}, {"frequency_cm-1": 407, "symmetry": "E2u", "relative_intensity": null, "raman_active": false, "kinetic_energy": "O 88%"}, {"frequency_cm-1": 411, "symmetry": "E2g", "relative_intensity": null, "raman_active": true, "kinetic_energy": "O 90%"}, {"frequency_cm-1": 418, "symmetry": "E1u (⊥ c)", "relative_intensity": 100, "raman_active": false, "kinetic_energy": "O 81%"}, {"frequency_cm-1": 500, "symmetry": "A2u (∥ c)", "relative_intensity": 57, "raman_active": false, "kinetic_energy": "Al 78%, O 19%", "motion": "stretches Al–O"}, {"frequency_cm-1": 569, "symmetry": "E2g", "relative_intensity": null, "raman_active": true, "kinetic_energy": "O 71%, Al 29%", "motion": "stretches Al–O"}, {"frequency_cm-1": 570, "symmetry": "E1u (⊥ c)", "relative_intensity": 51, "raman_active": false, "kinetic_energy": "O 71%, Al 29%", "motion": "stretches Al–O"}, {"frequency_cm-1": 580, "symmetry": "B1g", "relative_intensity": null, "raman_active": false, "kinetic_energy": "O 84%, Al 16%"}, {"frequency_cm-1": 611, "symmetry": "A2u (∥ c)", "relative_intensity": 13, "raman_active": false, "kinetic_energy": "O 96%"}, {"frequency_cm-1": 675, "symmetry": "A1g", "relative_intensity": null, "raman_active": true, "kinetic_energy": "O 100%", "motion": "stretches Al–O"}, {"frequency_cm-1": 679, "symmetry": "B2u", "relative_intensity": null, "raman_active": false, "kinetic_energy": "O 92%", "motion": "stretches Al–O"}, {"frequency_cm-1": 783, "symmetry": "B1g", "relative_intensity": null, "raman_active": false, "kinetic_energy": "O 61%, Al 39%", "motion": "stretches Al–O"}]}, "structure": {"cell": {"a": 3.251, "c": 11.871}, "sites": [["In", "2a", 0, 0, 0], ["Al", "2c", "1/3", "2/3", 0.25], ["O", "2b", 0, 0, 0.25], ["O", "4f", "1/3", "2/3", 0.0917]], "relaxed_in": "r²SCAN", "starting_structure": "a calculated one from the Materials Project"}, "ground_state": {"method": "r²SCAN", "program": "dft", "energy_above_hull_meV_per_atom": 32, "magnetic_order": "none"}, "notes_on_the_results": {"notes": ["The Born charges, as means over directions and each element's atoms, are 3.22 for In, 2.96 for Al and −2.06 for O.", "The remaining notes are on the crystal's structure and ground state.", "An estimate puts this formula's other structure higher. It rests on a stored DFT result in the DFT code's r²SCAN+rVV10, shifted by a fit to the scale of the DFT code's r²SCAN. Only the shift depends on a structure that a learned potential relaxed."]}, "run_times": {"this_property": ["r²SCAN DFPT Γ-point phonons, permittivity and Born charges with their ground state (10 atoms, 98 k-points, further k-points of its own for the field's response): 20 s on 4 vCPUs (AMD EPYC 9R45)."]}}